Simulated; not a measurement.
{"formula": "Cs2Sr2SbP", "space_group": "P4mm", "property": "relaxed structure and formation energy", "method": {"name": "r²SCAN+rVV10", "program": "dft"}, "notes": ["A learned potential took the relaxation's first steps, and DFT finished it. No distortion of lower symmetry was looked for, except any that an order of spins or orbitals brings, so the crystal may be unstable against one.", "The values with spin–orbit coupling rest on a further run, with no atom moved. All the others leave it out.", "The hull is built from a list of measured and predicted phases of these elements, in the same method. Most of those were relaxed by a learned potential and then loosely by DFT, which in a few left the potential's cell as it was.", "A label such as Cs1 counts that element's sites, in the structure's order.", "Our list of phases has no other structure of this formula, so none was compared.", "The gap in r²SCAN+rVV10 is typically 20 to 30% too narrow, by our tests."], "structure": {"cell": {"a": 5.487, "c": 8.48}, "sites": [["Cs", "1a", 0, 0, 0], ["Cs", "1b", 0.5, 0.5, 0.2481], ["Sr", "2c", 0.5, 0, 0.6466], ["Sb", "1a", 0, 0, 0.4327], ["P", "1b", 0.5, 0.5, 0.8105]], "relaxed_in": "r²SCAN+rVV10", "before_relaxation": {"source": "a calculated one from the Open Quantum Materials Database", "space_group": "P4mm", "cell": {"a": 5.529, "c": 8.596}, "sites": [["Cs", "1a", 0, 0, 0], ["Cs", "1b", 0.5, 0.5, 0.2479], ["Sr", "2c", 0.5, 0, 0.6454], ["Sb", "1a", 0, 0, 0.4312], ["P", "1b", 0.5, 0.5, 0.8051]]}}, "values": {"formation_energy_eV_per_atom": -0.953, "energy_above_hull_meV_per_atom": 20, "cohesive_energy_eV_per_atom": 2.92, "band_gap_eV": 1.71, "gap_is_direct": false, "least_direct_gap_eV": 1.74, "density_g_per_cm3": 3.86, "volume_Å3_per_atom": 42.54, "magnetic_order": "none", "formation_energy_with_spin_orbit_eV_per_atom": -0.954, "band_gap_with_spin_orbit_eV": 1.64, "least_direct_gap_with_spin_orbit_eV": 1.64, "dimensions_of_bonding": 3, "is_polar": true, "nearest_neighbours_Å": {"Sr–P": 3.07, "Sr–Sb": 3.29, "Cs–Sb": 3.67, "Cs–P": 3.71}, "neighbours": {"Cs1": "1 Sb at 3.67 Å, 4 Sr at 4.06 Å, 4 P at 4.20 Å and 4 Cs at 4.41 Å", "Cs2": "1 P at 3.71 Å, 4 Sb at 4.18 Å, 4 Sr at 4.35 Å and 4 Cs at 4.41 Å", "Sr": "2 P at 3.07 Å, 2 Sb at 3.29 Å, 4 Sr at 3.88 Å and 2 Cs at 4.06 Å", "Sb": "4 Sr at 3.29 Å and 5 Cs (1 at 3.67 and 4 at 4.18 Å) [1 more Cs at 4.81 Å]", "P": "4 Sr at 3.07 Å and 5 Cs (1 at 3.71 and 4 at 4.20 Å)"}, "lowest_mixture_of_other_formulas": [{"formula": "Sr3P2", "space_group": "I-42d", "share_of_atoms": 0.417, "formation_energy_eV_per_atom": -1.271, "structure_is_from": "the Materials Project"}, {"formula": "Cs3Sb", "space_group": "Pmmn", "share_of_atoms": 0.333, "formation_energy_eV_per_atom": -0.578, "structure_is_from": "our own calculations"}, {"formula": "CsSrSb", "space_group": "P4/nmm", "share_of_atoms": 0.25, "formation_energy_eV_per_atom": -1.003, "structure_is_from": "OQMD"}], "energy_above_that_mixture_meV_per_atom": 20}, "notes_on_the_results": {"notes": ["The formation energy is relative to bcc Cs, fcc Sr (ferromagnetic in r²SCAN+rVV10, unlike the real metal; the moments lower that metal by about 8 meV per Sr atom), rhombohedral Sb and black P (measured enthalpies usually start from red P or else from white P, which lies higher).", "No moments survive from a start with parallel spins.", "The band gap is indirect, from M to Γ. The least direct gap lies at Γ."], "on_the_method": {"known_error": "On compounds with a large volume per atom in our tests, it missed measured formation enthalpies by 0.06 eV per atom and volumes by 1.7% on average. Its competing phases and elements may have used any of our builds. Put on one zero, their energies agreed within 0.13 meV per atom in nine of ten, but about one magnetic run in fifty ended in another state."}}, "run_times": {"relaxation_and_ground_state": ["The learned potential PET-MAD, first guess at the structure, which DFT may not use (6 atoms): 9 s on 4 vCPUs (AMD EPYC).", "r²SCAN+rVV10 single point, 2 runs (6 atoms, 36 k-points): 8 s and 12 s (spin-polarised) on 4 vCPUs (Intel Xeon).", "r²SCAN+rVV10 relaxation, 2 runs (6 atoms): 16 s (36 k-points, 6 steps) and 18 s (150 k-points, 2 steps) on 4 vCPUs (Intel Xeon).", "r²SCAN+rVV10 single point with band energies, 2 runs (6 atoms, 36 k-points): 8 s (bands at 6 k-points) and 19 s (bands at 43 k-points) on 4 vCPUs (Intel Xeon).", "r²SCAN+rVV10+SOC single point with band energies (6 atoms, 36 k-points, bands at 9 k-points): 22 s on 4 vCPUs (Intel Xeon).", "Together these used 7.5 vCPU-minutes."]}}